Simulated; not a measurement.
{"material": "amorphous SiO₂/largely crystalline HfO₂ with an oxide layer of 75% Ta and 25% Ga", "family": "dipole layers between amorphous silica and largely crystalline hafnia", "design": {"dopant": "Ga", "codopant": "Ta", "share": 75}, "added_cations_1e14_per_cm2": {"Ga": 1.81, "Ta": 5.44}, "method": "Learned potentials made this structure. NEP89 quenched the two films, and PET-MAD relaxed them, and then, with every mass set to 25 u, melted the middle of the stack at 5000 K, held it at 3200 K for 4.5 ps, cooled it to 1400 K in 9 ps and then to 100 K, and relaxed it. r²SCAN at 500 eV (PAW, Γ point, dipole correction) then relaxed it for up to 12 steps, towards 0.12 eV/Å. Atoms tagged 0 stayed where the potentials put them, and those tagged 2 moved as one body. The undoped stacks' and crystalline oxides' values were calculated beforehand in the DFT code, with the same PAW files. A threshold shift is the vacuum step of a blank, which is the same stack with a layer of HfO₂, less this stack's.", "check_against_measurements": "This method missed its check: for six elements, differences between mean shifts were 0.32 V off, where 0.25 was allowed and predicting no change gives 0.44. That supports a large change's direction, and not its size. The other quantities are unchecked. No measured shift was compared for Ga.", "limits": "There is no silicon channel, gate metal or fixed charge, and the layer was put at the interface by hand. The potentials have no explicit long-range electrostatics. PET-MAD's energies favour large dipoles more than r²SCAN's do, so it probably exaggerates differences between layers. The slab's free faces can set its gap. The melt's height is fixed by an assumed volume for each oxide, which the added thickness mostly repeats.", "note": "This is one small glass. Its step scatters from glass to glass by 0.6 to 1.2 V, depending on the layer, so only the mean of many is a prediction. A state's shares are as the DFT code divides it among the atoms, and another division would give other shares.", "zero_of_the_shifts": "The blank only adds HfO₂ to HfO₂, which should shift nothing, yet its vacuum step lies 0.26 ± 0.05 V from that of the stack with no layer, for an unknown cause. So the zero of these shifts is unsure by about that much, and those from the blank were mostly more negative than the measured ones. This layer's mean shift is negative from the blank and positive from the stack with no layer, so the calculation doesn't show which way it moves a threshold.", "threshold_shift_of_all_cells_V": {"mean": -0.124, "standard_error": 0.075, "cells": 127, "mean_from_the_stack_with_no_layer": 0.145}, "r2SCAN": {"vacuum_step_hafnia_less_silica_eV": -1.549, "slab_gap_eV": 4.041, "highest_filled_state_shares": {"Si": 0.0, "O": 0.95, "Hf": 0.05, "Ta": 0.0, "Ga": 0.0}, "lowest_empty_state_shares": {"Si": 0.0, "O": 0.37, "Hf": 0.13, "Ta": 0.5, "Ga": 0.0}, "threshold_shift_V": -0.473, "largest_force_left_eV_per_angstrom": 0.048, "dopants": {"Ga": {"effective_coordination_number": 3.81, "oxygen_bond_angstrom": 1.833, "share_of_its_oxygens_on_Si": 0.38, "share_of_its_oxygens_on_Hf": 0.5}, "Ta": {"effective_coordination_number": 5.31, "oxygen_bond_angstrom": 1.959, "share_of_its_oxygens_on_Si": 0.07, "share_of_its_oxygens_on_Hf": 0.79}}, "Si_O_Si_bridges": 45, "oxygens_on_one_Si": 6, "O_O_bonds": 0}, "structure_from_the_learned_potentials": {"cell_angstrom": [10.5, 10.5, 30.0], "elements": "Si O Si O Si O Si Si O O O Si O Si O O O Si O O O O Si O Si O O O O Si O O O O O O Si Si Si Si Si O O O O O Si O O O O O O O O O Si O O O Si Si O O O Si O Si O O Si Si O O Hf Hf O O Hf O Hf O O O O Hf Hf O Hf O Hf O O Hf O O O O O Hf O Hf O O O O Hf O O O O Hf O O Hf O O Hf Hf O O Hf O Hf Hf O Hf O O O Hf O O O Hf O O O O O O Hf Hf O O O O O O Ta O O O Ta O O Ga O O Ta Ga O O O Ta Ta Ta O O O", "tags": "01010000111111011111110110011001001011101000011110000010000101001101001012122112212112211222111221112121111122121111221112221212122122122212122211111111111111111111111111", "positions_angstrom": [[3.743, 9.258, 7.571], [5.021, 3.866, 11.283], [0.996, 9.025, 6.729], [3.821, 1.474, 10.969], [5.669, 6.847, 7.737], [3.729, 0.395, 7.784], [1.188, 6.043, 6.41], [9.689, 3.949, 6.178], [8.298, 9.945, 12.571], [2.442, 7.758, 12.712], [4.782, 6.565, 11.786], [8.72, 0.878, 9.636], [1.355, 7.481, 10.3], [1.482, 4.27, 11.204], [6.398, 7.084, 9.162], [1.212, 5.641, 12.072], [3.884, 2.337, 14.179], [4.078, 7.882, 12.512], [0.21, 4.375, 10.162], [9.134, 9.852, 10.129], [6.32, 4.928, 13.325], [1.758, 3.17, 12.394], [3.985, 4.706, 6.531], [6.887, 1.678, 13.368], [2.329, 2.151, 13.554], [5.349, 4.508, 5.606], [6.988, 3.467, 7.439], [8.567, 1.622, 11.128], [4.711, 7.958, 13.977], [10.188, 5.199, 8.844], [9.614, 4.097, 7.806], [2.391, 0.646, 12.929], [8.946, 6.193, 9.129], [3.477, 3.138, 6.77], [9.05, 3.519, 15.156], [4.702, 2.614, 8.851], [5.765, 5.21, 11.851], [8.991, 8.936, 11.501], [4.077, 2.962, 10.326], [4.295, 1.884, 7.467], [10.102, 2.237, 14.984], [2.595, 9.152, 6.422], [4.532, 5.652, 7.782], [8.241, 4.316, 5.473], [0.747, 9.041, 8.34], [2.723, 3.894, 10.196], [1.149, 7.256, 11.883], [7.999, 7.74, 11.104], [10.311, 8.181, 12.17], [8.18, 1.117, 6.435], [0.695, 7.567, 6.063], [9.844, 1.242, 8.444], [0.072, 10.287, 6.241], [0.232, 5.026, 5.592], [1.886, 10.116, 10.584], [2.716, 5.594, 6.006], [6.854, 4.629, 6.288], [5.634, 1.477, 6.654], [7.288, 1.22, 8.846], [7.076, 5.345, 10.89], [9.772, 1.103, 6.793], [8.286, 1.073, 12.677], [5.046, 8.304, 7.234], [3.22, 8.6, 8.964], [6.469, 3.419, 15.667], [7.65, 6.581, 10.042], [6.85, 6.189, 6.798], [1.757, 8.853, 9.572], [0.929, 5.877, 8.021], [10.278, 2.436, 5.994], [3.105, 0.128, 11.557], [7.044, 1.832, 7.35], [1.351, 4.722, 17.362], [3.01, 3.099, 22.514], [5.246, 1.444, 19.201], [1.761, 6.591, 24.1], [5.864, 4.846, 24.524], [3.644, 7.198, 18.72], [2.694, 10.022, 20.482], [0.615, 4.842, 24.527], [1.762, 3.093, 24.1], [1.486, 1.106, 20.396], [8.259, 3.093, 22.515], [4.045, 1.242, 20.905], [9.353, 1.33, 20.936], [9.673, 8.341, 22.996], [7.011, 3.094, 24.101], [4.265, 5.145, 20.79], [2.353, 2.945, 20.498], [0.617, 8.342, 24.521], [4.424, 8.345, 22.996], [5.538, 10.095, 22.711], [4.169, 8.356, 20.864], [8.614, 7.507, 16.687], [9.871, 1.694, 16.526], [0.616, 1.344, 24.523], [8.258, 6.596, 22.514], [2.605, 9.864, 15.631], [9.171, 6.756, 18.795], [5.396, 8.366, 18.991], [3.058, 4.847, 24.473], [7.883, 6.597, 20.42], [0.287, 6.59, 22.711], [1.306, 6.707, 18.832], [1.496, 8.364, 20.668], [1.707, 4.892, 20.48], [7.979, 10.319, 20.324], [6.48, 10.33, 18.571], [0.289, 3.094, 22.71], [3.008, 10.093, 22.513], [9.47, 9.926, 18.957], [9.674, 4.842, 22.997], [0.479, 3.021, 19.401], [4.556, 1.292, 16.993], [0.146, 1.169, 18.626], [5.494, 10.414, 14.914], [8.308, 1.347, 24.472], [1.76, 10.092, 24.098], [8.105, 2.824, 17.018], [1.827, 1.575, 17.497], [1.502, 9.792, 18.572], [9.674, 1.344, 22.997], [5.866, 1.344, 24.526], [7.01, 6.594, 24.099], [8.225, 3.052, 20.257], [3.058, 8.344, 24.471], [2.713, 6.71, 20.488], [3.058, 1.345, 24.466], [7.991, 9.09, 15.578], [8.305, 4.845, 24.469], [4.424, 4.845, 22.997], [6.89, 4.635, 20.554], [8.309, 8.344, 24.473], [8.258, 10.095, 22.515], [0.082, 4.956, 19.013], [5.538, 3.094, 22.712], [3.009, 6.594, 22.514], [5.867, 8.346, 24.523], [6.759, 1.464, 20.587], [0.285, 10.093, 22.711], [6.394, 3.12, 18.565], [4.426, 1.344, 22.995], [7.012, 10.094, 24.102], [5.537, 6.596, 22.709], [4.783, 8.888, 16.88], [8.812, 4.193, 18.33], [6.14, 6.426, 19.147], [9.498, 1.445, 13.694], [2.732, 6.926, 15.859], [6.555, 9.821, 16.496], [7.014, 8.171, 17.636], [7.105, 1.159, 16.282], [3.988, 10.181, 18.93], [0.093, 8.336, 19.116], [9.403, 4.892, 20.824], [4.352, 5.038, 17.58], [3.715, 8.415, 15.372], [4.151, 9.37, 11.761], [9.439, 8.192, 20.812], [2.996, 0.206, 17.223], [7.466, 4.665, 14.659], [8.155, 6.017, 15.577], [3.926, 3.113, 19.273], [1.204, 2.329, 14.724], [5.34, 4.659, 19.261], [5.643, 1.783, 14.848], [2.724, 5.98, 17.404], [6.92, 8.487, 20.435], [8.586, 1.713, 18.672], [10.407, 8.176, 17.195]]}, "structure_after_r2SCAN": {"cell_angstrom": [10.5, 10.5, 30.0], "elements": "Si O Si O Si O Si Si O O O Si O Si O O O Si O O O O Si O Si O O O O Si O O O O O O Si Si Si Si Si O O O O O Si O O O O O O O O O Si O O O Si Si O O O Si O Si O O Si Si O O Hf Hf O O Hf O Hf O O O O Hf Hf O Hf O Hf O O Hf O O O O O Hf O Hf O O O O Hf O O O O Hf O O Hf O O Hf Hf O O Hf O Hf Hf O Hf O O O Hf O O O Hf O O O O O O Hf Hf O O O O O O Ta O O O Ta O O Ga O O Ta Ga O O O Ta Ta Ta O O O", "tags": "01010000111111011111110110011001001011101000011110000010000101001101001012122112212112211222111221112121111122121111221112221212122122122212122211111111111111111111111111", "positions_angstrom": [[3.743, 9.258, 7.571], [4.96, 3.884, 11.241], [0.996, 9.025, 6.729], [3.754, 1.502, 10.942], [5.669, 6.847, 7.737], [3.729, 0.395, 7.784], [1.188, 6.043, 6.41], [9.689, 3.949, 6.178], [8.211, 9.931, 12.496], [2.418, 7.809, 12.653], [4.726, 6.611, 11.639], [8.716, 0.853, 9.604], [1.336, 7.475, 10.278], [1.444, 4.29, 11.169], [6.398, 7.084, 9.162], [1.209, 5.658, 12.054], [3.763, 2.431, 14.019], [4.058, 7.912, 12.406], [0.16, 4.386, 10.167], [9.096, 9.815, 10.08], [6.175, 5.03, 13.252], [1.631, 3.153, 12.312], [3.985, 4.706, 6.531], [6.818, 1.7, 13.198], [2.215, 2.162, 13.469], [5.349, 4.508, 5.606], [6.988, 3.467, 7.439], [8.579, 1.615, 11.066], [4.658, 7.956, 13.888], [10.188, 5.199, 8.844], [9.614, 4.097, 7.806], [2.298, 0.65, 12.871], [8.946, 6.193, 9.129], [3.477, 3.138, 6.77], [8.925, 3.508, 14.98], [4.702, 2.614, 8.851], [5.69, 5.248, 11.753], [8.95, 8.92, 11.463], [4.026, 2.979, 10.292], [4.295, 1.884, 7.467], [9.993, 2.24, 14.857], [2.595, 9.152, 6.422], [4.532, 5.652, 7.782], [8.241, 4.316, 5.473], [0.747, 9.041, 8.34], [2.679, 3.916, 10.156], [1.118, 7.27, 11.859], [7.981, 7.694, 11.116], [10.281, 8.19, 12.143], [8.18, 1.117, 6.435], [0.695, 7.567, 6.063], [9.844, 1.242, 8.444], [0.072, 10.287, 6.241], [0.232, 5.026, 5.592], [1.838, 10.123, 10.548], [2.716, 5.594, 6.006], [6.854, 4.629, 6.288], [5.634, 1.477, 6.654], [7.288, 1.22, 8.846], [7.038, 5.311, 10.838], [9.772, 1.103, 6.793], [8.224, 1.057, 12.576], [5.046, 8.304, 7.234], [3.22, 8.6, 8.964], [6.344, 3.457, 15.467], [7.644, 6.558, 10.03], [6.85, 6.189, 6.798], [1.753, 8.844, 9.56], [0.929, 5.877, 8.021], [10.278, 2.436, 5.994], [3.047, 0.152, 11.514], [7.044, 1.832, 7.35], [1.078, 4.697, 17.092], [2.702, 3.081, 22.244], [4.965, 1.438, 18.938], [1.453, 6.573, 23.83], [5.556, 4.828, 24.254], [3.368, 7.173, 18.429], [2.414, 9.991, 20.22], [0.306, 4.824, 24.256], [1.454, 3.075, 23.83], [1.188, 1.065, 20.176], [7.951, 3.075, 22.244], [3.735, 1.231, 20.631], [9.068, 1.315, 20.675], [9.365, 8.323, 22.726], [6.703, 3.076, 23.83], [3.996, 5.155, 20.517], [2.066, 2.905, 20.233], [0.309, 8.324, 24.25], [4.116, 8.327, 22.726], [5.23, 10.077, 22.44], [3.888, 8.325, 20.59], [8.399, 7.572, 16.415], [9.679, 1.661, 16.363], [0.308, 1.326, 24.253], [7.95, 6.578, 22.243], [2.327, 9.833, 15.394], [8.902, 6.75, 18.503], [5.131, 8.332, 18.714], [2.749, 4.829, 24.202], [7.616, 6.576, 20.142], [-0.021, 6.572, 22.44], [1.046, 6.673, 18.564], [1.22, 8.326, 20.414], [1.437, 4.861, 20.209], [7.688, 10.328, 20.045], [6.22, 10.311, 18.301], [-0.019, 3.076, 22.44], [2.7, 10.075, 22.242], [9.211, 9.894, 18.726], [9.366, 4.824, 22.727], [0.202, 2.997, 19.146], [4.309, 1.276, 16.778], [-0.11, 1.131, 18.411], [5.264, 10.473, 14.658], [8.0, 1.329, 24.202], [1.452, 10.074, 23.827], [7.892, 2.795, 16.806], [1.622, 1.548, 17.35], [1.257, 9.747, 18.334], [9.366, 1.326, 22.726], [5.558, 1.326, 24.255], [6.702, 6.576, 23.829], [7.94, 3.045, 20.007], [2.75, 8.326, 24.2], [2.446, 6.679, 20.214], [2.75, 1.327, 24.195], [7.76, 9.168, 15.345], [7.997, 4.827, 24.198], [4.116, 4.827, 22.727], [6.606, 4.618, 20.3], [8.001, 8.326, 24.202], [7.95, 10.077, 22.245], [-0.178, 4.932, 18.745], [5.229, 3.076, 22.442], [2.7, 6.576, 22.243], [5.558, 8.328, 24.253], [6.461, 1.451, 20.33], [-0.023, 10.075, 22.44], [6.132, 3.102, 18.308], [4.118, 1.326, 22.724], [6.704, 10.076, 23.831], [5.229, 6.578, 22.439], [4.48, 8.927, 16.645], [8.532, 4.17, 18.11], [5.878, 6.407, 18.874], [9.437, 1.411, 13.585], [2.489, 6.88, 15.564], [6.278, 9.819, 16.246], [6.716, 8.136, 17.321], [6.856, 1.163, 16.077], [3.738, 10.161, 18.694], [-0.168, 8.304, 18.868], [9.127, 4.888, 20.556], [4.09, 5.012, 17.312], [3.446, 8.394, 15.128], [4.12, 9.415, 11.694], [9.175, 8.119, 20.546], [2.757, 0.165, 16.988], [7.4, 4.675, 14.478], [8.141, 6.057, 15.298], [3.67, 3.112, 19.04], [1.099, 2.345, 14.645], [5.07, 4.639, 18.996], [5.518, 1.829, 14.623], [2.461, 5.95, 17.119], [6.662, 8.476, 20.136], [8.308, 1.665, 18.45], [10.19, 8.19, 16.937]]}, "run_times": ["melt and quench of 2 cells with the learned potential PET-MAD, 64 runs (170 atoms): 2,412 to 5,219 s each on 4 vCPUs (AMD EPYC, Intel Xeon).", "r²SCAN relaxation, 128 runs (170 atoms): 120 to 754 s each on 16 vCPUs (AMD EPYC, Intel Xeon).", "HSE06 single point, 4 runs (170 atoms): 473 to 785 s each on 16 vCPUs (AMD EPYC, Intel Xeon)."]}